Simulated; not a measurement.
{"material": "amorphous SiO₂/largely crystalline HfO₂ with an oxide layer of 50% Al and 50% Ce, at 10.9×10¹⁴ cations/cm²", "family": "thinner and thicker dipole layers between amorphous silica and largely crystalline hafnia", "design": {"dopant": "Al", "codopant": "Ce", "share": 50, "cations": 12}, "added_cations_1e14_per_cm2": {"Al": 5.44, "Ce": 5.44}, "method": "Learned potentials made this structure. NEP89 quenched the two films, and PET-MAD relaxed them, and then, with every mass set to 25 u, melted the middle of the stack at 5000 K, held it at 3200 K for 4.5 ps, cooled it to 1400 K in 9 ps and then to 100 K, and relaxed it. r²SCAN at 500 eV (PAW, Γ point, dipole correction) then relaxed it for up to 12 steps, towards 0.12 eV/Å. Atoms tagged 0 stayed where the potentials put them, and those tagged 2 moved as one body. The undoped stacks' and crystalline oxides' values were calculated beforehand in the DFT code, with the same PAW files. A threshold shift is the vacuum step of a blank, which is the same stack with a layer of HfO₂, less this stack's. The blank's layer has as many cations as this one. What HSE06 adds to the blank is taken from a blank with eight. No cell was tested for whether bonds still join the silica to the hafnia.", "check_against_measurements": "At this dose the method failed its check. With La, Al and Y, mean shifts from the blank were 0.37 V off, where predicting no shift gives 0.29, though the three came out in the measured order. From the stack with no layer, which wasn't the check's zero, they were 0.20 V off. The measured values were interpolated or scaled from other doses, and the other elements and quantities are unchecked at this one. Measured with Al alone, in other stacks: +40 mV for each 10¹⁴/cm² (Suarez-Segovia et al., IEEE Electron Device Letters), and +0.12 V for 0.56 nm of its oxide (Zheng et al., IEEE Transactions on Electron Devices, 2022). No measured shift was compared for Ce.", "limits": "There is no silicon channel, gate metal or fixed charge, and the layer was put at the interface by hand. The potentials have no explicit long-range electrostatics. PET-MAD's energies favour large dipoles more than r²SCAN's do, so it probably exaggerates differences between layers. The slab's free faces can set its gap. The melt's height is fixed by an assumed volume for each oxide, which the added thickness mostly repeats.", "note": "This is one small glass. Its step scatters from glass to glass by 0.6 to 1.2 V, depending on the layer, so only the mean of many is a prediction. A state's shares are as the DFT code divides it among the atoms, and another division would give other shares.", "zero_of_the_shifts": "The blank only adds HfO₂ to HfO₂, which should shift nothing, yet its vacuum step lies 0.41 ± 0.05 V from that of the stack with no layer, for an unknown cause. So the zero of these shifts is unsure by about that much, and those from the blank were mostly more negative than the measured ones.", "threshold_shift_of_all_cells_V": {"mean": -0.475, "standard_error": 0.065, "cells": 122, "mean_from_the_stack_with_no_layer": -0.058}, "r2SCAN": {"vacuum_step_hafnia_less_silica_eV": -1.073, "slab_gap_eV": 0.774, "highest_filled_state_shares": {"O": 0.93, "Si": 0.0, "Hf": 0.03, "Al": 0.03, "Ce": 0.02}, "lowest_empty_state_shares": {"O": 0.05, "Si": 0.0, "Hf": 0.0, "Al": 0.0, "Ce": 0.95}, "threshold_shift_V": -0.91, "largest_force_left_eV_per_angstrom": 0.105, "dopants": {"Al": {"effective_coordination_number": 4.26, "oxygen_bond_angstrom": 1.796, "share_of_its_oxygens_on_Si": 0.19, "share_of_its_oxygens_on_Hf": 0.67}, "Ce": {"effective_coordination_number": 4.87, "oxygen_bond_angstrom": 2.232, "share_of_its_oxygens_on_Si": 0.46, "share_of_its_oxygens_on_Hf": 0.46}}, "Si_O_Si_bridges": 40, "oxygens_on_one_Si": 16, "O_O_bonds": 0}, "structure_from_the_learned_potentials": {"cell_angstrom": [10.5, 10.5, 30.0], "elements": "O O O O Si O Si O O O O O Si O O Si Si Si O Si Si O O O Si O Si O O Si O O O Si O O O O O Si Si O O Si O O O O O Si Si O O O O O O Si Si O Si O O O Si Si O O Si O O Si O O Hf Hf O O O O O O O O O Hf Hf O Hf O Hf Hf Hf Hf O O Hf O Hf O O O O O O O O Hf Hf O Hf Hf Hf O O O Hf O O O O O O Hf O Hf O O O O O O Hf Hf O O O Hf O O O O Hf Hf O O O Al O O O O Al O O Ce Al Al Al O Ce O O Ce O Ce Ce O O Al Ce O O O O O O", "tags": "101100001101111010111001000011101101111100010001011101000000111001010010112112121122211212111222212212111212222211222221211211111212212111122212111111111111111111111111111111111", "positions_angstrom": [[5.69, 5.684, 9.487], [8.443, 6.073, 7.669], [7.574, 3.938, 9.439], [4.748, 10.404, 11.274], [9.724, 2.888, 8.15], [2.887, 0.908, 7.854], [4.263, 3.494, 6.822], [10.034, 6.24, 5.659], [0.903, 9.173, 9.89], [2.588, 8.928, 11.852], [4.219, 4.968, 6.156], [8.576, 6.221, 10.256], [3.562, 1.801, 9.02], [3.784, 5.609, 10.826], [1.114, 4.628, 16.914], [7.697, 0.242, 5.68], [1.58, 2.159, 11.517], [8.454, 5.959, 6.036], [6.881, 1.435, 10.792], [10.294, 5.344, 16.333], [5.346, 5.004, 11.011], [3.634, 6.554, 8.017], [2.22, 6.694, 5.853], [2.132, 2.825, 12.877], [1.938, 1.7, 6.768], [7.77, 4.581, 5.445], [6.352, 8.117, 5.939], [4.83, 7.526, 5.795], [9.033, 5.498, 12.704], [5.802, 0.373, 10.184], [7.833, 7.893, 12.107], [3.028, 2.708, 6.066], [8.922, 8.85, 8.866], [8.615, 5.206, 9.038], [8.655, 2.882, 6.963], [9.11, 1.922, 9.361], [4.763, 8.863, 13.194], [5.306, 3.512, 11.611], [2.231, 1.82, 15.479], [7.976, 2.61, 10.302], [7.491, 9.409, 8.323], [9.236, 10.458, 5.236], [0.541, 7.594, 7.754], [1.164, 9.523, 11.458], [6.641, 9.567, 5.207], [3.904, 3.24, 8.415], [10.012, 4.357, 8.785], [6.71, 9.674, 9.683], [6.643, 8.289, 7.522], [4.292, 6.559, 9.542], [7.992, 6.314, 11.79], [9.913, 4.479, 15.051], [7.672, 0.173, 7.314], [1.095, 0.61, 11.717], [0.144, 10.117, 7.521], [0.609, 8.67, 5.352], [5.844, 3.1, 6.651], [0.024, 8.908, 8.602], [0.727, 7.261, 6.153], [7.322, 1.73, 5.128], [0.426, 10.177, 17.694], [2.707, 2.024, 10.345], [4.46, 8.01, 10.322], [1.306, 0.767, 5.596], [0.179, 10.134, 5.891], [4.18, 8.912, 11.685], [0.671, 2.4, 7.569], [7.32, 3.103, 14.51], [3.73, 6.478, 6.42], [7.495, 7.1, 5.393], [5.019, 1.114, 9.04], [7.357, 3.101, 6.034], [7.818, 5.424, 20.961], [5.257, 1.881, 21.2], [7.57, 7.121, 24.444], [1.392, 3.647, 20.757], [3.54, 5.534, 17.463], [8.718, 1.872, 24.872], [7.749, 1.96, 20.852], [9.044, 3.623, 23.059], [9.334, 1.2, 13.892], [10.424, 8.906, 21.135], [3.468, 5.368, 24.87], [1.07, 3.619, 22.866], [1.031, 8.871, 24.825], [3.998, 1.84, 19.564], [2.81, 3.598, 16.902], [8.719, 8.87, 24.872], [6.64, 3.691, 20.764], [6.319, 3.624, 22.86], [1.464, 7.042, 20.83], [6.356, 2.396, 12.977], [4.12, 5.364, 19.511], [7.57, 3.622, 24.446], [3.474, 8.875, 24.869], [6.278, 8.873, 24.814], [4.91, 8.874, 23.339], [4.203, 8.776, 18.047], [10.162, 8.872, 23.35], [3.473, 1.872, 24.868], [3.087, 7.2, 19.5], [3.79, 3.622, 23.051], [0.535, 0.812, 18.856], [8.536, 8.81, 14.805], [10.39, 8.835, 18.444], [3.794, 7.122, 23.059], [5.752, 6.508, 19.073], [4.909, 1.874, 23.339], [7.573, 0.12, 24.446], [1.029, 1.873, 24.827], [10.161, 1.873, 23.351], [2.323, 3.62, 24.449], [6.724, 0.155, 20.688], [0.668, 6.478, 19.027], [9.042, 7.125, 23.054], [6.273, 5.372, 24.816], [2.323, 7.122, 24.45], [6.32, 7.12, 22.858], [1.072, 7.124, 22.865], [7.684, 8.885, 21.069], [3.793, 0.124, 23.052], [5.239, 5.307, 21.259], [0.032, 8.851, 12.359], [2.328, 0.121, 24.451], [7.991, 3.782, 19.144], [6.679, 7.116, 20.694], [2.561, 5.316, 21.024], [5.399, 3.609, 19.106], [5.174, 8.841, 21.002], [1.026, 5.376, 24.818], [8.773, 2.273, 17.298], [8.716, 5.374, 24.869], [4.907, 5.371, 23.341], [9.326, 5.43, 19.486], [6.277, 1.874, 24.813], [6.274, 1.947, 16.682], [10.468, 5.434, 21.244], [9.238, 1.991, 19.391], [2.407, 8.852, 21.113], [9.046, 0.122, 23.06], [1.072, 0.121, 22.87], [6.321, 0.121, 22.859], [1.422, 0.172, 20.8], [10.157, 5.375, 23.345], [9.796, 10.314, 16.566], [8.44, 7.356, 19.266], [4.512, 10.274, 15.82], [3.799, 8.907, 19.834], [4.536, 1.545, 13.66], [0.257, 3.048, 11.294], [7.026, 9.42, 16.942], [2.852, 3.621, 19.147], [5.062, 10.358, 14.1], [6.474, 5.727, 11.938], [6.734, 0.397, 13.68], [8.658, 9.606, 12.877], [9.12, 8.921, 19.936], [2.996, 0.556, 16.415], [3.2, 2.577, 14.204], [5.624, 0.401, 18.986], [9.793, 3.552, 13.204], [2.491, 1.945, 21.03], [8.943, 5.482, 17.28], [6.967, 3.678, 17.117], [3.569, 1.758, 17.568], [8.159, 0.986, 15.636], [2.168, 7.211, 17.457], [3.072, 0.048, 19.595], [10.495, 3.67, 19.324], [5.402, 9.892, 17.456], [8.7, 8.137, 16.794], [8.108, 3.041, 11.857], [3.807, 3.863, 15.242], [8.478, 0.036, 19.429], [10.439, 1.806, 21.183], [0.244, 6.928, 16.158], [1.844, 9.833, 16.971]]}, "structure_after_r2SCAN": {"cell_angstrom": [10.5, 10.5, 30.0], "elements": "O O O O Si O Si O O O O O Si O O Si Si Si O Si Si O O O Si O Si O O Si O O O Si O O O O O Si Si O O Si O O O O O Si Si O O O O O O Si Si O Si O O O Si Si O O Si O O Si O O Hf Hf O O O O O O O O O Hf Hf O Hf O Hf Hf Hf Hf O O Hf O Hf O O O O O O O O Hf Hf O Hf Hf Hf O O O Hf O O O O O O Hf O Hf O O O O O O Hf Hf O O O Hf O O O O Hf Hf O O O Al O O O O Al O O Ce Al Al Al O Ce O O Ce O Ce Ce O O Al Ce O O O O O O", "tags": "101100001101111010111001000011101101111100010001011101000000111001010010112112121122211212111222212212111212222211222221211211111212212111122212111111111111111111111111111111111", "positions_angstrom": [[5.732, 5.696, 9.478], [8.443, 6.073, 7.669], [7.592, 3.993, 9.456], [4.778, 10.458, 11.21], [9.724, 2.888, 8.15], [2.887, 0.908, 7.854], [4.263, 3.494, 6.822], [10.034, 6.24, 5.659], [0.981, 9.096, 9.853], [2.754, 8.899, 11.841], [4.219, 4.968, 6.156], [8.665, 6.257, 10.264], [3.618, 1.778, 8.988], [3.856, 5.699, 10.86], [1.794, 4.859, 16.777], [7.697, 0.242, 5.68], [1.682, 2.039, 11.495], [8.454, 5.959, 6.036], [6.834, 1.566, 10.748], [10.908, 5.438, 16.179], [5.425, 5.128, 11.056], [3.634, 6.554, 8.017], [2.22, 6.694, 5.853], [2.223, 2.621, 12.895], [1.938, 1.7, 6.768], [7.77, 4.581, 5.445], [6.352, 8.117, 5.939], [4.83, 7.526, 5.795], [9.046, 5.574, 12.743], [5.84, 0.442, 10.142], [8.011, 8.04, 12.094], [3.028, 2.708, 6.066], [8.928, 8.853, 8.88], [8.644, 5.238, 9.044], [8.655, 2.882, 6.963], [9.107, 1.928, 9.357], [5.024, 8.896, 13.098], [5.46, 3.672, 11.737], [2.674, 1.833, 15.55], [7.987, 2.652, 10.281], [7.491, 9.409, 8.323], [9.236, 10.458, 5.236], [0.541, 7.594, 7.754], [1.314, 9.408, 11.41], [6.641, 9.567, 5.207], [3.904, 3.24, 8.415], [10.012, 4.357, 8.785], [6.784, 9.744, 9.708], [6.643, 8.289, 7.522], [4.344, 6.583, 9.518], [8.082, 6.45, 11.793], [10.55, 4.537, 14.923], [7.672, 0.173, 7.314], [1.11, 0.504, 11.624], [0.144, 10.117, 7.521], [0.609, 8.67, 5.352], [5.844, 3.1, 6.651], [0.024, 8.908, 8.602], [0.727, 7.261, 6.153], [7.322, 1.73, 5.128], [1.074, 10.216, 17.556], [2.85, 1.924, 10.372], [4.575, 8.055, 10.239], [1.306, 0.767, 5.596], [0.179, 10.134, 5.891], [4.343, 8.933, 11.626], [0.671, 2.4, 7.569], [7.712, 3.233, 14.48], [3.73, 6.478, 6.42], [7.495, 7.1, 5.393], [5.076, 1.092, 8.931], [7.357, 3.101, 6.034], [8.527, 5.491, 20.846], [5.972, 1.971, 21.08], [8.301, 7.191, 24.321], [2.105, 3.722, 20.632], [4.244, 5.544, 17.313], [9.449, 1.942, 24.749], [8.469, 2.025, 20.752], [9.775, 3.693, 22.936], [9.682, 1.302, 13.73], [11.149, 8.966, 20.972], [4.198, 5.438, 24.746], [1.801, 3.689, 22.743], [1.762, 8.941, 24.701], [4.701, 1.916, 19.459], [3.415, 3.661, 16.78], [9.45, 8.94, 24.749], [7.342, 3.752, 20.662], [7.05, 3.694, 22.736], [2.178, 7.128, 20.712], [6.578, 2.546, 13.044], [4.826, 5.429, 19.389], [8.301, 3.691, 24.322], [4.204, 8.945, 24.745], [7.008, 8.943, 24.69], [5.64, 8.944, 23.216], [4.944, 8.875, 17.938], [10.892, 8.942, 23.227], [4.204, 1.942, 24.745], [3.772, 7.27, 19.323], [4.52, 3.691, 22.928], [1.212, 0.852, 18.71], [9.0, 9.099, 14.698], [11.006, 8.876, 18.284], [4.525, 7.192, 22.936], [6.445, 6.571, 18.947], [5.64, 1.943, 23.215], [8.304, 0.19, 24.322], [1.76, 1.943, 24.704], [10.892, 1.942, 23.228], [3.054, 3.69, 24.326], [7.44, 0.217, 20.583], [1.372, 6.568, 18.865], [9.773, 7.195, 22.93], [7.004, 5.442, 24.693], [3.054, 7.191, 24.326], [7.051, 7.19, 22.734], [1.803, 7.194, 22.742], [8.406, 8.945, 20.961], [4.524, 0.194, 22.929], [5.948, 5.371, 21.124], [0.222, 8.69, 12.322], [3.059, 0.191, 24.327], [8.696, 3.837, 19.051], [7.383, 7.188, 20.572], [3.274, 5.403, 20.886], [6.105, 3.675, 18.975], [5.89, 8.904, 20.86], [1.756, 5.446, 24.694], [9.386, 2.347, 17.169], [9.446, 5.444, 24.745], [5.638, 5.441, 23.218], [10.007, 5.487, 19.378], [7.008, 1.944, 24.689], [6.917, 1.908, 16.621], [11.186, 5.518, 21.096], [9.944, 2.051, 19.303], [3.141, 8.912, 20.983], [9.777, 0.191, 22.936], [1.802, 0.19, 22.746], [7.052, 0.191, 22.736], [2.142, 0.237, 20.681], [10.888, 5.445, 23.221], [10.45, 10.372, 16.419], [9.127, 7.411, 19.14], [5.11, 10.343, 15.733], [4.512, 8.976, 19.691], [4.796, 1.521, 13.587], [0.439, 3.015, 11.216], [7.701, 9.56, 16.88], [3.532, 3.691, 19.027], [5.446, 10.381, 13.974], [6.529, 5.957, 11.921], [7.08, 0.51, 13.561], [8.977, 9.787, 12.676], [9.812, 8.976, 19.804], [3.618, 0.607, 16.388], [3.437, 2.525, 14.114], [6.321, 0.506, 18.901], [10.0, 3.656, 13.093], [3.201, 2.014, 20.913], [9.598, 5.518, 17.175], [7.664, 3.693, 17.058], [4.279, 1.854, 17.439], [8.674, 0.95, 15.568], [2.801, 7.199, 17.332], [3.771, 0.121, 19.457], [11.202, 3.736, 19.189], [6.074, 10.051, 17.356], [9.356, 8.238, 16.633], [8.254, 3.023, 11.828], [4.165, 3.875, 14.988], [9.176, 0.101, 19.314], [11.159, 1.872, 21.042], [0.767, 7.041, 15.972], [2.502, 9.822, 16.885]]}, "run_times": ["melt and quench of 2 cells with the learned potential PET-MAD, 64 runs (177 atoms): 2,208 to 4,843 s each on 4 vCPUs (AMD EPYC, Intel Xeon).", "r²SCAN relaxation, 127 runs (177 atoms): 506 to 12,526 s each on 16 vCPUs (AMD EPYC, Intel Xeon).", "HSE06 single point, 4 runs (177 atoms): 598 to 713 s each on 16 vCPUs (AMD EPYC).", "r²SCAN relaxation, with no result as it passed its time limit: 21,604 s on 16 vCPUs (AMD EPYC)."]}